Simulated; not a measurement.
{"formula": "La2MgGa6", "space_group": "P-3m1", "property": "plasma frequency and Fermi velocity", "method": {"name": "r²SCAN", "program": "The DFT code and BoltzTraP2 26.3.1", "known_error": "In our tests on 28 metals, its plasma frequencies missed the measured ones by 13% in the median and were mostly too high, most of all in the magnets Fe and FeSn, at 1.7 and 2.6 times the measured."}, "notes": ["BoltzTraP2 interpolated the bands from 946 irreducible k-points. The sums over the Fermi surface are at 300 K, without spin–orbit coupling. The plasma frequency is Drude's, unscreened. All electrons are taken to have one mean free path λ, which isn't calculated. Correlations that make electrons heavier are left out."], "values": {"plasma_frequency_eV": 3.34, "rms_fermi_velocity_1e5_m_per_s": 5.54, "resistivity_times_mean_free_path_1e-16_ohm_m2": 28.4, "lowest_plasma_frequency_eV": 3.01, "highest_plasma_frequency_eV": 3.49, "resistivity_times_mean_free_path_along_best_axis_1e-16_ohm_m2": 25.5, "resistivity_times_mean_free_path_along_worst_axis_1e-16_ohm_m2": 36.7}, "structure": {"cell": {"a": 6.115, "c": 5.886}, "sites": [["La", "2d", "1/3", "2/3", 0.1532], ["Mg", "1a", 0, 0, 0], ["Ga", "6i", 0.1823, 0.8177, 0.6558]], "relaxed_in": "r²SCAN", "starting_structure": "a calculated one from the Alexandria database"}, "ground_state": {"method": "r²SCAN", "program": "dft", "energy_above_hull_meV_per_atom": 41, "magnetic_order": "none"}, "notes_on_the_results": {"notes": ["The plasma frequency is 3.49 eV in the ab plane and 3.01 along c, with a root mean square of 3.34. On their own k-mesh, these sums have 0.29 states per eV and atom at the Fermi level.", "The resistivity times λ is 25.5 × 10⁻¹⁶ Ω m² in the ab plane and 36.7 along c, with a harmonic mean of 28.4."]}, "run_times": {"this_property": ["r²SCAN single point with band energies (9 atoms, 336 k-points, bands at 62 k-points): 21 s on 4 vCPUs (AMD EPYC).", "r²SCAN single point with band energies, 6 runs (9 atoms, 336 k-points): from 11 s (bands at 146 k-points) to 26 s (bands at 946 k-points) on 16 vCPUs (AMD EPYC), summing to 96 s.", "BoltzTraP2, band interpolation and Boltzmann transport, 4 runs (9 atoms, 4 bands): from 4 s (62 irreducible k-points) to 9 s (946 irreducible k-points) on 4 vCPUs (AMD EPYC), summing to 23 s.", "Together these used 29 vCPU-minutes."]}}